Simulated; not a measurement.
{"formula": "C8H5F", "space_group": "P2_1", "property": "electric field gradients and quadrupole couplings", "method": {"name": "r²SCAN+rVV10", "program": "dft", "known_error": "In our tests on 74 crystals, 83 quadrupole couplings of various elements lay typically 10% from the measured ones, and within 25% four times in five, though small ones can be far off."}, "notes": ["The gradients are for atoms at rest. Vzz is the tensor's principal value of largest size. A coupling is the size of eQVzz/h, for the isotope's tabulated quadrupole moment Q (Stone, IAEA, INDC(NDS)-0833, 2021). A site's number counts its element's sites in the structure's order.", "Our tests had no ²H. Where water or a CH₃, NH₃ or NH₄ group turns, a measured coupling is an average, and can be far smaller.", "The remaining notes are on the crystal's structure and ground state.", "In a crystal of molecules, the gap in r²SCAN+rVV10 was typically 35 to 45% narrower than by G₀W₀ in our tests."], "caution": "Some of these results are doubtful; see the notes after them.", "values": {"sites": {"C1": {"Vzz_1e21_V_per_m2": -2.44, "asymmetry": 0.01}, "C2": {"Vzz_1e21_V_per_m2": -2.26, "asymmetry": 0.07}, "C3": {"Vzz_1e21_V_per_m2": -4.25, "asymmetry": 0.9}, "C4": {"Vzz_1e21_V_per_m2": -1.54, "asymmetry": 0.64}, "C5": {"Vzz_1e21_V_per_m2": 2.55, "asymmetry": 0.24}, "C6": {"Vzz_1e21_V_per_m2": 2.94, "asymmetry": 0.09}, "C7": {"Vzz_1e21_V_per_m2": 2.82, "asymmetry": 0.36}, "C8": {"Vzz_1e21_V_per_m2": 3.06, "asymmetry": 0.12}, "H1": {"Vzz_1e21_V_per_m2": 3.21, "asymmetry": 0.0, "Vzz_axis": "towards a neighbouring C", "isotope": "2H", "quadrupole_coupling_size_MHz": 0.222, "highest_NQR_line_MHz": 0.166}, "H2": {"Vzz_1e21_V_per_m2": 2.88, "asymmetry": 0.06, "Vzz_axis": "towards a neighbouring C", "isotope": "2H", "quadrupole_coupling_size_MHz": 0.199, "highest_NQR_line_MHz": 0.152}, "H3": {"Vzz_1e21_V_per_m2": 2.86, "asymmetry": 0.07, "Vzz_axis": "towards a neighbouring C", "isotope": "2H", "quadrupole_coupling_size_MHz": 0.197, "highest_NQR_line_MHz": 0.151}, "H4": {"Vzz_1e21_V_per_m2": 2.85, "asymmetry": 0.05, "Vzz_axis": "towards a neighbouring C", "isotope": "2H", "quadrupole_coupling_size_MHz": 0.197, "highest_NQR_line_MHz": 0.15}, "H5": {"Vzz_1e21_V_per_m2": 2.86, "asymmetry": 0.06, "Vzz_axis": "towards a neighbouring C", "isotope": "2H", "quadrupole_coupling_size_MHz": 0.197, "highest_NQR_line_MHz": 0.151}, "F": {"Vzz_1e21_V_per_m2": 27.4, "asymmetry": 0.19}}}, "structure": {"cell": {"a": 6.962, "b": 5.862, "c": 7.206, "beta": 104.1}, "sites": [["C", "2a", -0.0068, 0, 0.3496], ["C", "2a", 0.1112, 0.8675, 0.3128], ["C", "2a", 0.1859, 0.5032, 0.1805], ["C", "2a", 0.2493, 0.7111, 0.2702], ["C", "2a", 0.3139, 0.3473, 0.132], ["C", "2a", 0.4155, 0.1025, 0.7335], ["C", "2a", 0.4535, 0.7573, 0.3137], ["C", "2a", 0.4851, 0.8988, 0.825], ["H", "2a", 0.1048, 0.6231, 0.6155], ["H", "2a", 0.2552, 0.1906, 0.0613], ["H", "2a", 0.2591, 0.1418, 0.6999], ["H", "2a", 0.3834, 0.7792, 0.8654], ["H", "2a", 0.5057, 0.9168, 0.3843], ["F", "2a", 0.009, 0.9551, 0.8608]], "relaxed_in": "r²SCAN+rVV10", "starting_structure": "a measured one from the Crystallography Open Database"}, "ground_state": {"method": "r²SCAN+rVV10", "program": "dft", "energy_above_hull_meV_per_atom": 354, "magnetic_order": "none"}, "notes_on_the_results": {"notes": ["Where the asymmetry is near 1, Vzz's sign and axis say little.", "The remaining notes are on the crystal's structure and ground state.", "Its volume ends 6% smaller than in the measured structure from which it began. The calculation leaves out thermal and zero-point expansion."]}, "run_times": {"this_property": ["r²SCAN+rVV10 single point with electric field gradients (28 atoms, 150 k-points): 12 s on 16 vCPUs (AMD EPYC)."]}}